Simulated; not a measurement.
{"formula": "LaVO4", "space_group": "P2_1/c", "property": "the optical frequencies, with the atoms that move in each", "method": {"name": "lattice dynamics at Γ, starting from the crystal as relaxed in r²SCAN+rVV10", "program": "our DFT code", "run_in": "r²SCAN+rVV10", "as_run": ["Our DFT code calculated the vibrations at Γ from displacements in r²SCAN+rVV10, for the relaxed crystal."], "in_general": "The harmonic frequencies at the zone centre of the primitive cell are calculated in the ground state's own method and magnetic order, for a metal or an insulator. They leave out the longitudinal shift, anharmonicity and the rest of the zone, so they can't show that a crystal is stable. Against 15 or more crystals' measurements, r²SCAN's and HSE06's highest frequency was typically 2 or 3% off, more if soft. Our DFT code gives the force constants, or VASP the forces on displaced atoms, from which our own scripts take them. The scripts impose the crystal's symmetry and the acoustic sum rule, and find the modes."}, "notes": ["Our DFT code calculated the vibrations at Γ from displacements in r²SCAN+rVV10, for the relaxed crystal."], "values": {"lowest_optical_vibration_at_Γ_in_cm⁻¹": 67, "highest_vibration_at_Γ_without_the_longitudinal_shift_in_cm⁻¹": 900}, "structure": {"cell": {"a": 6.701, "b": 7.259, "c": 8.369, "beta": 125.87}, "sites": [["La", "4e", 0.1725, 0.1573, 0.277], ["V", "4e", 0.3152, 0.6659, 0.1991], ["O", "4e", 0.111, 0.6552, 0.614], ["O", "4e", 0.1842, 0.0013, 0.756], ["O", "4e", 0.341, 0.6073, 0.0162], ["O", "4e", 0.3881, 0.2219, 0.118]], "relaxed_in": "r²SCAN+rVV10", "starting_structure": "a measured one from the Crystallography Open Database"}, "notes_on_the_results": {"notes": ["Optical vibrations at Γ in cm⁻¹, each with the element that has the largest share of its kinetic energy: 67 (70% La), 74 (76% La), 80 (75% La), 91 (70% La), 96 (62% La), 100 (56% O), 106 (81% La), 107 (79% La), 121 (78% La), 124 (65% O), 129 (74% La), 130 (65% O), 136 (67% O), 148 (54% O), 158 (72% O), 160 (91% O), 160 (57% O), 161 (46% O), 170 (36% La), 173 (49% La), 175 (38% V), 192 (48% O), 194 (75% O), 202 (82% O), 209 (53% O), 226 (85% O), 231 (82% O), 233 (78% O), 235 (76% O), 245 (71% O), 257 (80% O), 258 (97% O), 260 (93% O), 292 (89% O), 299 (92% O), 305 (80% O), 309 (94% O), 330 (84% O), 333 (94% O), 351 (97% O), 363 (88% O), 372 (95% O), 373 (95% O), 390 (95% O), 395 (89% O), 398 (87% O), 404 (90% O), 428 (79% O), 432 (93% O), 436 (72% O), 441 (77% O), 443 (95% O), 483 (82% O), 781 (65% O), 786 (67% O), 787 (65% O), 804 (66% O), 808 (64% O), 808 (68% O), 828 (70% O), 835 (72% O), 849 (70% O), 854 (78% O), 858 (68% O), 872 (98% O), 872 (86% O), 886 (98% O), 889 (85% O), 900 (80% O). In a polar crystal these are the transverse frequencies.", "Each element's frequency in cm⁻¹, if one of its atoms moved in every primitive cell, all in step, with the other atoms held, as a root mean square over sites and directions: La 132, V 518 and O 495. The root mean square of all the frequencies at Γ, with the three acoustic ones as zero, is 459 cm⁻¹."]}, "run_times": {"this_calculation": ["Our DFT code, r²SCAN+rVV10 finite-difference Γ-point phonons with their ground state (24 atoms, 36 k-points): 2.8 min on 16 vCPUs (AMD EPYC)."]}}